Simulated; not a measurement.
{"property": "binding of a point defect to a dislocation", "host": "AlSb", "host_structure": "zinc-blende", "dislocation": "30° Shockley partial", "burgers_vector": "1/6⟨112⟩, 2.52 Å long", "line": "⟨110⟩", "glide_plane": "{111}", "core": "Sb core", "form": "glide set, with its core atoms paired along the line", "defect": "Mn in place of Al", "series": ["Substitutes for Al, and its vacancy, at the 30° Shockley partial (Sb core) in AlSb, by defect", "Mn in place of Al at the dislocations of AlSb, by dislocation"], "definition": "The defect's energy in the perfect crystal less that at its best place found at the core, each over the same cell without it, so that a positive value means attraction. The defect is defined by the atoms added and removed, and may take any shape. The main value has the Fermi level at the middle of each method's own gap, and on each side the charge that HSE06 makes stable there, among those found. The cores' own bands keep their filling.", "cell": "A periodic cell of 576 atoms, 17.5 Å long along the line, has two straight dislocations of opposite sign, joined by a ribbon of intrinsic stacking fault. Each lies 21 Å from the nearest other, and the cell was strained to cancel its mean stress, except along the line. The two cores are chemically unlike, and can carry opposite charges, which shifts each one's electrostatic potential. One dislocation takes the defect.", "method": "Plane-wave PAW DFT in our DFT code, at 0 K, with no vibrations or spin–orbit coupling. Every run has a cutoff of 330 eV (the middle of its fade, and below the program's default for many elements), with our DFT code's larger frozen core for Sb, and Gaussian smearing of 0.01 eV. r²SCAN relaxed the structures, at its own lattice. The values in HSE06 and a dielectric-dependent r²SCAN hybrid (9.7% exact exchange, which is 1/ε∞ in r²SCAN) are single points on those. Each supercell's energy follows our DFT code's search for lower electronic states, magnetic ones included. The reference is a perfect supercell of 576 atoms with the same length along the line. Forces are under 0.02 eV/Å, at the k-point (¼, ¼, ¼). Charged cells have Kumagai and Oba's correction, with r²SCAN's static permittivity (a mean of 11.6), and the two cells are aligned by the potential at the atoms farthest from the cores. A charge counts only where our own test finds its carriers bound to the defect, and not spread through the cell or along a core. A carrier that only a hybrid's own relaxation would trap is missed.", "search": "At the core the learned potential PET-OMat made 68 relaxations, from unlike sites and from random leaps. At each charge of the main search another learned potential relaxed 48 starts. DFT relaxed 26 structures: the lowest of those and some sites picked for their strain or bonding, and at other charges its own lowest and some with a bond opened. The perfect crystal was searched likewise, with 6 in DFT.", "known_errors": "This kind of calculation missed its small check against measurements. In Si, r²SCAN binds neutral O 44% and neutral B 90% more strongly than measured, and neutral Au 53% more weakly, though measurements average over sites. A weaker check of sites, mostly against images of nitride alloys, passed with 9 of 10: in eight cases in GaN, AlN and diamond (four from one experiment) r²SCAN puts the solute on the observed side of the core, as its size alone would, and in GaN it picks the dislocation that gathers more Al, but not the one that gathers more Mg. Binding energies in other hosts, and the charge levels, are unchecked. In 15 repeats, a cell with 1.8 times the atoms changed r²SCAN's binding by 0.025 eV (3%) on average, and by up to 0.08 eV (20%) for a charged dopant in GaAs. In 5, a longer line changed it by 0.016 eV (1%) on average. In 29 random cases, two searches from different seeds, one twice as wide and neither with exchanges of atoms, gave main values within 0.05 eV in 25. For a vacancy and an interstitial in SiC they differed by 0.6 and 0.7 eV (19 and 66%). In 6 cases the energy at some charge differed by over 0.1 eV, so the other charges and the levels are less sure. On 67 bindings in 14 semiconductors, r²SCAN in VASP differed by 0.024 eV (2%) on average, and at most by 0.18 eV (43%), for Cu in InP. That leaves out five in which VASP ended in another spin state, and those in which it gave no value. In 58 tests of r²SCAN, PBEsol and RPBE on small cells, these settings gave forces within 0.5% of those at 600 eV with the default cores.", "doubts": ["A charged defect's binding here includes the electrostatic potential of a charged line, which depends on the distance to the other core, and in a real crystal on its screening."], "charge": {"at_the_core": -1, "in_the_perfect_crystal": -1}, "binding_energy_eV": {"r²SCAN": 0.44, "HSE06": 0.47, "dielectric-dependent r²SCAN hybrid": 0.46}, "agreement": "All find attraction. They span 0.03 eV, or 7% of their mean size.", "by_charge": {"+2": {"r²SCAN at the core": "leaves holes in a band", "r²SCAN in the perfect crystal": "leaves holes in a band"}, "+1": {"r²SCAN at the core": "not calculated", "r²SCAN in the perfect crystal": "4 Sb at 2.69–2.70 Å, 3.0 μB"}, "0": {"r²SCAN at the core": "4 Sb at 2.71–2.74 Å, 4.0 μB", "r²SCAN in the perfect crystal": "4 Sb at 2.69–2.71 Å, 4.0 μB", "binding_eV": {"r²SCAN": 0.56, "HSE06": 0.59}}, "−1": {"r²SCAN at the core": "4 Sb at 2.72–2.75 Å, 5.0 μB", "r²SCAN in the perfect crystal": "4 Sb at 2.70 Å, 5.0 μB", "binding_eV": {"r²SCAN": 0.44, "HSE06": 0.47}}, "−2": {"r²SCAN at the core": "5 Sb at 2.71–3.15 Å, 4.0 μB, but not stable while the clean core is neutral, so the core itself may hold these carriers", "r²SCAN in the perfect crystal": "leaves electrons in a band"}, "−3": {"r²SCAN at the core": "4 Sb at 2.72–2.81 Å, 5.0 μB, but not stable while the clean core is neutral, so the core itself may hold these carriers", "r²SCAN in the perfect crystal": "not calculated"}}, "charge_levels": {"about": "Transitions between the charges that count, in eV above the perfect crystal's valence edge, so with no shallow, hydrogen-like ones. HSE06 has only the charges that r²SCAN makes stable, or nearly so, in or near its gap, at the core or in the crystal. The core's are given only within the window in which the clean core stays neutral, as judged by the clean array's bands and by opening a bond to trap two carriers.", "r²SCAN": {"crystal's_gap": 1.52, "in_the_perfect_crystal": {"0/−1": 0.13}, "window": [0.14, 0.78], "at_the_core": {"0/−1": 0.24}, "binding_eV_with_the_Fermi_level_at_the_window's_ends": [0.54, 0.44]}, "HSE06": {"crystal's_gap": 1.79, "in_the_perfect_crystal": {"0/−1": 0.11}, "window": [0.14, 1.01], "at_the_core": {"0/−1": 0.23}, "binding_eV_with_the_Fermi_level_at_the_window's_ends": [0.56, 0.47]}}, "by_place": {"about": "r²SCAN's binding at each unlike place that it relaxed, with the charge 0 there and in the perfect crystal. It leaves out 3 where the defect didn't hold that charge or the other dislocation changed, which may be lower.", "columns": ["x from the core's middle (Å)", "y", "the clean site's volume (% over the crystal's)", "nearest atoms", "binding (eV)"], "rows": [[-2.4, 0.0, 6.5, "4 Sb at 2.71–2.74 Å", 0.56], [2.1, 0.0, 7.0, "4 Sb at 2.71–2.74 Å", 0.52], [1.1, -7.4, -2.6, "4 Sb at 2.66–2.68 Å", 0.07]]}, "structures_in_r²SCAN": {"about": "Of the main states. Atoms are given in Å from the guest, with z along the line, and at the core y normal to {111}. The crystal's nearest neighbours are 2.68 Å apart. A Löwdin charge depends on its basis, and suits only a comparison of the two places.", "clean_core": {"period_ang": 8.74, "in_8.74_ang_of_line": {"rings_of_3_4_5_or_7_atoms": {"5": 3}, "atoms_without_their_four_usual_neighbours": {"Sb bonded to 3 Al and 1 Sb": 2}}, "shortest_and_longest_bonds_ang": {"Al–Sb": [2.63, 2.77], "Sb–Sb": [2.93, 2.93]}, "least_and_greatest_bond_angle_deg": [92, 124]}, "at_the_core": {"ang_from_the_core's_middle": 2.1, "side": "level with its middle", "clean_site's_Voronoi_volume_percent_over_the_crystal's": 7.0, "clean_site's_neighbours": {"Sb": 4}, "electron's_potential_energy_at_the_clean_site_over_the_far_atoms'_eV": -0.37, "nearest_atoms": "4 Sb at 2.72–2.75 Å", "ang_off_its_site": 0.04, "host_atoms_that_moved_over_0.3_bonds": 0, "Lowdin_charge_e": 1.02, "moment_added_to_the_cell_muB": 5.0, "guest's_Hirshfeld_moment_muB": 4.5, "charge_correction_eV": 0.06, "atoms": ["Mn 0.00 0.00 0.00", "Sb 1.46 -0.98 2.08", "Sb -0.26 2.63 -0.65", "Sb 1.27 -0.88 -2.25", "Sb -2.27 -1.09 1.11", "Al -1.56 3.48 1.48", "Al 0.20 -0.03 4.19", "Al 2.27 3.54 -0.49", "Al -2.27 -3.68 0.45", "Al 3.89 -0.02 2.00", "Al 1.47 -3.54 -2.13", "Al 3.77 -0.01 -2.38", "Al 1.53 -3.62 2.28", "Al 0.23 0.00 -4.54", "Sb -0.20 2.61 3.74", "Al -4.63 0.01 0.81", "Sb -2.21 -1.12 4.00", "Al -1.54 3.52 -2.86", "Sb 3.62 2.65 1.73"]}, "in_the_perfect_crystal": {"nearest_atoms": "4 Sb at 2.70 Å", "ang_off_its_site": 0.01, "host_atoms_that_moved_over_0.3_bonds": 0, "Lowdin_charge_e": 1.02, "moment_added_to_the_cell_muB": 5.0, "guest's_Hirshfeld_moment_muB": 4.47, "charge_correction_eV": 0.06, "atoms": ["Mn 0.00 0.00 0.00", "Sb 1.28 -0.91 -2.20", "Sb 1.28 -0.90 2.20", "Sb 0.01 2.70 0.01", "Sb -2.55 -0.91 0.00", "Al 0.03 -0.02 -4.36", "Al -1.24 3.58 -2.16", "Al -3.79 -0.02 -2.16", "Al 0.03 -0.02 4.36", "Al -3.79 -0.02 2.17", "Al -1.24 3.58 2.17", "Al -2.54 -3.56 0.00", "Al 2.51 3.58 0.01", "Al 1.28 -3.55 -2.20", "Al 3.78 -0.02 -2.20", "Al 1.28 -3.55 2.21", "Al 3.78 -0.02 2.21"]}}, "run_times": ["r²SCAN relaxation of the host alone in the dipole's cell, with a search for lower electronic states, in our DFT code (576 atoms): 37 s on one H100.", "a search of a defect's sites and shapes, with the learned potential PET-OMat, 2 runs (576 atoms): 154 to 191 s each on 16 vCPUs (AMD EPYC 9755).", "r²SCAN relaxation of the defect in the dipole's cell, with a search for lower electronic states, in our DFT code, 26 runs (576 atoms): 58 to 128 s each on one H100.", "relaxations with a learned potential, and not DFT, 10 runs (576 atoms): 5 to 10 s each on one shared H100.", "r²SCAN relaxation of the host after the guest has left, in the dipole's cell, with a search for lower electronic states, in our DFT code, 4 runs (576 atoms): 46 to 61 s each on one H100.", "HSE06 single point of the defect in the dipole's cell, with a search for lower electronic states, in our DFT code, 3 runs (576 atoms): 131 to 161 s each on one H100.", "HSE06 single point of the host alone in the dipole's cell, with a search for lower electronic states, in our DFT code (576 atoms): 66 s on one H100.", "r²SCAN relaxation of carriers that the clean core traps, in the dipole's cell, with a search for lower electronic states, in our DFT code, 2 runs (576 atoms): 40 to 42 s each on one H100.", "HSE06 single point of carriers that the clean core traps, in the dipole's cell, with a search for lower electronic states, in our DFT code (576 atoms): 70 s on one H100.", "dielectric-dependent r²SCAN hybrid single point of the defect in the dipole's cell, with a search for lower electronic states, in our DFT code (576 atoms): 152 s on one H100.", "dielectric-dependent r²SCAN hybrid single point of the host alone in the dipole's cell, with a search for lower electronic states, in our DFT code (576 atoms): 89 s on one H100.", "r²SCAN relaxation of the host alone in the perfect supercell, with a search for lower electronic states, in our DFT code (576 atoms): 31 s on one H100.", "r²SCAN relaxation of the defect in the perfect supercell, with a search for lower electronic states, in our DFT code, 6 runs (576 atoms): 64 to 113 s each on one H100.", "HSE06 single point of the defect in the perfect supercell, with a search for lower electronic states, in our DFT code, 3 runs (576 atoms): 91 to 187 s each on one H100.", "HSE06 single point of the host alone in the perfect supercell, with a search for lower electronic states, in our DFT code (576 atoms): 67 s on one H100.", "dielectric-dependent r²SCAN hybrid single point of the defect in the perfect supercell, with a search for lower electronic states, in our DFT code (576 atoms): 164 s on one H100.", "dielectric-dependent r²SCAN hybrid single point of the host alone in the perfect supercell, with a search for lower electronic states, in our DFT code (576 atoms): 93 s on one H100."]}